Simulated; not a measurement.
{"formula": "SrEuW4O12", "space_group": "Pmm2", "property": "relaxed structure and formation energy", "method": {"name": "r²SCAN+U (U = 3 eV on W)", "program": "dft", "known_error": "On oxides and halides with a U in our tests, it missed measured formation enthalpies by 0.03 eV per atom and volumes by 1% on average. Its competing phases and elements may have used any of our builds. Put on one zero, their energies agreed within 0.13 meV per atom in nine of ten, but about one magnetic run in fifty ended in another state."}, "notes": ["The values with spin–orbit coupling rest on a further run, with no atom moved and the spins started along c. All the others leave it out.", "The hull is built from a list of measured and predicted phases of these elements, in the same method. Most of those were relaxed by a learned potential and then loosely by DFT, which in a few left the potential's cell as it was.", "The energies of the metals with a U, and of O₂, F₂ and Cl₂, each have a shift that is fitted to measured formation enthalpies.", "The states at the Fermi level are averaged over about 0.1 eV.", "A label such as W1 counts that element's sites, in the structure's order.", "Our list of phases has no other structure of this formula, so none was compared.", "The relaxed crystal is itself among the listed phases, one from the Materials Project.", "r²SCAN puts Eu's filled 4f levels too high, which narrows the gap of a compound of divalent Eu or closes it, and its volume can be 5% too small.", "The formation energy isn't corrected for spin–orbit coupling.", "The magnetic orders were compared without spin–orbit coupling, which is strong on W, and can change which is lowest.", "r²SCAN+U can choose the wrong magnetic order, or give one to a crystal that really has none.", "With a U, an order of the d orbitals can distort a crystal far more than it really does."], "caution": "Some of these results are doubtful; see the notes after them.", "values": {"formation_energy_eV_per_atom": -2.467, "energy_above_hull_meV_per_atom": 72, "band_gap_eV": 0.0, "states_at_fermi_level_per_eV_per_atom": 0.1, "unenhanced_sommerfeld_coefficient_mJ_per_K2_per_mol_of_atoms": 0.23, "density_g_per_cm3": 8.16, "volume_Å3_per_atom": 13.19, "magnetic_order": "ferrimagnetic", "kind_of_order_is_decided_in_this_method": false, "net_moment_μB_per_formula_unit": 5.98, "band_gap_with_spin_orbit_eV": 0.0, "states_at_fermi_level_with_spin_orbit_per_eV_per_atom": 0.13, "dimensions_of_bonding": 3, "is_polar": false, "nearest_neighbours_Å": {"W–O": 1.9, "Eu–O": 2.74, "Sr–O": 2.74}, "neighbours": {"Sr": "12 O at 2.74 to 2.78 Å [SrO₁₂ cuboctahedron]", "Eu": "12 O (4 at 2.74, 6 at 2.75 and 2 at 2.76 Å) [EuO₁₂ cuboctahedron]", "W1": "6 O (4 at 1.97, 1 at 2.01 and 1 at 2.02 Å) [WO₆ octahedron]", "W2 and W3": "6 O at 1.90 to 1.95 Å [WO₆ octahedron]", "W4": "6 O (4 at 1.95 and 2 at 1.98 Å) [WO₆ octahedron]", "O1 and O4": "2 W at 1.91 to 2.01 Å (180° apart) and 2 Eu at 2.75 to 2.76 Å", "O2 and O3": "2 W at 1.90 to 2.02 Å (180° apart) and 2 Sr at 2.74 to 2.76 Å", "O5 and O6": "2 W at 1.92 to 1.97 Å (179° apart), 1 Eu at 2.74 to 2.75 Å and 1 Sr at 2.77 to 2.78 Å"}, "shortest_distances_of_other_pairs_Å": {"Eu–W": 3.37, "Sr–W": 3.37, "W–W": 3.89}, "lowest_mixture_of_other_formulas": [{"formula": "WO2", "space_group": "P4_2/mnm", "share_of_atoms": 0.333, "formation_energy_eV_per_atom": -1.988, "structure_is_from": "the Materials Project"}, {"formula": "SrWO4", "space_group": "I4_1/a", "share_of_atoms": 0.333, "formation_energy_eV_per_atom": -2.828, "structure_is_from": "the Materials Project"}, {"formula": "EuWO4", "space_group": "I4_1/a", "share_of_atoms": 0.333, "formation_energy_eV_per_atom": -2.802, "structure_is_by_analogy": true}], "energy_above_that_mixture_meV_per_atom": 72}, "structure": {"cell": {"a": 5.489, "b": 5.52, "c": 7.835}, "sites": [["Sr", "1a", 0, 0, 0], ["Eu", "1d", 0.5, 0.5, 0.4982], ["W", "1b", 0, 0.5, 0.2492], ["W", "1b", 0, 0.5, 0.7491], ["W", "1c", 0.5, 0, 0.2507], ["W", "1c", 0.5, 0, 0.7503], ["O", "1b", 0, 0.5, 0.5059], ["O", "1b", 0, 0.5, 0.9915], ["O", "1c", 0.5, 0, 0.0024], ["O", "1c", 0.5, 0, 0.4981], ["O", "4i", 0.2511, 0.2528, 0.748], ["O", "4i", 0.2541, 0.2475, 0.2508]], "relaxed_in": "r²SCAN+U (U = 3 eV on W)", "before_relaxation": {"source": "a calculated one from the Alexandria database", "space_group": "Amm2", "cell": {"a": 7.887, "b": 7.927, "c": 8.024}, "sites": [["Sr", "2a", 0, 0, 0], ["Eu", "2b", 0.5, 0, 0.4985], ["W", "8f", 0.2503, 0.2497, 0.7501], ["O", "4c", 0.2241, 0, 0.7671], ["O", "4c", 0.2762, 0, 0.2364], ["O", "4d", 0, 0.2182, 0.2399], ["O", "4e", 0.5, 0.2136, 0.747], ["O", "8f", 0.2549, 0.2294, 0.4988]]}}, "notes_on_the_results": {"notes": ["DFT reaches this structure both by itself and after a learned potential has taken the relaxation's first steps. No distortion of lower symmetry was looked for, except any that an order of spins or orbitals brings, so the crystal may be unstable against one.", "The crystal's structure is within 0.1 Å of space group P4/mmm.", "The crystal's relaxation began in space group Amm2 with 18 atoms in the primitive cell, and didn't keep that symmetry.", "Through its 12 O, Sr shares faces with 8 W, and corners with 4 Sr and 8 Eu. Through its 12 O, Eu shares faces with 8 W, and corners with 8 Sr and 4 Eu. Through its 6 O, each W shares faces with 2 Sr and 2 Eu, and corners with 6 W (W–O–W 179 to 180°).", "The formation energy is relative to fcc Sr (ferromagnetic in r²SCAN, unlike the real metal; the moments lower that metal by about 8 meV per Sr atom), distorted bcc Eu (antiferromagnetic in r²SCAN), W's fitted energy and O₂'s fitted energy.", "The magnetic order is undecided, since most of the net moment is that of Eu spins, alone or in chains or layers, on which the other spins' couplings largely cancel, and no order was obtained that differs only in that these alternate.", "Occupations of the d shells' natural orbitals, out of 1 for each spin, with U = 3 eV on W: W3, majority 0.47, 0.44, 0.43, 0.36 × 2 and minority 0.38, 0.36 × 2, 0.34, 0.29; W2, majority 0.46, 0.38, 0.37 × 2, 0.35 and minority 0.40 × 2, 0.36, 0.35 × 2; W4, majority 0.85, 0.46, 0.37, 0.35, 0.34 and minority 0.33 × 2, 0.30 × 2, 0.25; W1, majority 0.82, 0.81, 0.43, 0.34, 0.32 and minority 0.32, 0.30, 0.22 × 2, 0.21.", "The electrons with a U may settle in several states, and this is the lowest that a search found in this cell. The orbitals with a U have less symmetry than the starting structure, and the atoms were free to follow.", "The crystal comes out as a metal with its U, which suits insulators: a U favours moments, and an order of charges or orbitals that would open a gap can be missed."]}, "run_times": {"relaxation_and_ground_state": ["The learned potential PET-OMat, first guess at the structure, which DFT may not use (18 atoms): 14 s on 4 vCPUs (AMD EPYC).", "r²SCAN+U single point, 34 runs (18 atoms, spin-polarised): from 22 s (36 k-points) to 3.9 min (72 k-points, light settings) on 4 vCPUs (Intel Xeon), summing to 38 min.", "r²SCAN+U single point, 63 runs (spin-polarised): from 15 s (36 atoms, 36 k-points, light settings) to 12 min (18 atoms, 864 k-points) on 16 vCPUs (Intel Xeon), summing to 71 min.", "r²SCAN+U search for the lowest filling of the orbitals, 6 runs (18 atoms, spin-polarised, light settings): from 47 s (12 k-points) to 15 min (16 k-points) on 4 vCPUs (Intel Xeon), summing to 51 min.", "r²SCAN+U relaxation, 20 runs (spin-polarised): from 30 s (18 atoms, 72 k-points, 6 steps) to 28 min (18 atoms, 864 k-points, 14 steps) on 16 vCPUs (Intel Xeon), summing to 2.1 h.", "r²SCAN+U relaxation (36 atoms, 432 k-points, spin-polarised, 3 steps): 6.8 min on 32 vCPUs (Intel Xeon).", "r²SCAN+U single point (18 atoms, 36 k-points, spin-polarised): 2.5 min on 4 vCPUs (Intel Xeon).", "r²SCAN+U single point with band energies (18 atoms, 864 k-points, bands at 454 k-points, spin-polarised): 4.5 min on 16 vCPUs (Intel Xeon).", "r²SCAN+U single point with density of states (18 atoms, 72 k-points, 576-point k-mesh for the density of states, spin-polarised): 2.3 min on 16 vCPUs (Intel Xeon).", "r²SCAN+U+SOC single point with density of states (18 atoms, 72 k-points, 576-point k-mesh for the density of states): 9.0 min on 16 vCPUs (Intel Xeon).", "Together these used 66 vCPU-hours."]}}